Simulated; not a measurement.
{"formula": "MgPdAu", "space_group": "Cmcm", "property": "relaxed structure and formation energy", "method": {"name": "r²SCAN", "program": "dft", "known_error": "On alloys and other crystals with few anions or none in our tests, it missed measured formation enthalpies by 0.05 eV per atom and volumes by 1.5% on average. Its competing phases and elements may have used any of our builds. Put on one zero, their energies agreed within 0.13 meV per atom in nine of ten, but about one magnetic run in fifty ended in another state."}, "notes": ["A learned potential took the relaxation's first steps, and DFT finished it. No distortion of lower symmetry was looked for, except any that an order of spins or orbitals brings, so the crystal may be unstable against one.", "The values with spin–orbit coupling rest on a further run, with no atom moved. All the others leave it out.", "The hull is built from a list of measured and predicted phases of these elements, in the same method. Most of those were relaxed by a learned potential and then loosely by DFT, which in a few left the potential's cell as it was.", "In our tests the cohesive energies of 22 transition metals missed by 0.4 eV per atom on average, and a compound carries its elements' errors in proportion.", "The states at the Fermi level are averaged over about 0.1 eV.", "The formation energy is relative to hcp Mg, fcc Pd (ferromagnetic in r²SCAN, unlike the real metal; the moments lower that metal by about 10 meV per Pd atom) and fcc Au."], "structure": {"cell": {"a": 3.978, "b": 11.973, "c": 4.13}, "sites": [["Mg", "4c", 0, 0.0993, 0.25], ["Pd", "4c", 0, 0.7495, 0.25], ["Au", "4c", 0, 0.4168, 0.25]], "relaxed_in": "r²SCAN", "before_relaxation": {"source": "a calculated one, made by putting other elements into a structure from the Materials Project or the Crystallography Open Database and relaxing it with the learned potential PET-OMat", "space_group": "Cmcm", "cell": {"a": 3.974, "b": 12.148, "c": 4.181}, "sites": [["Mg", "4c", 0, 0.0992, 0.25], ["Pd", "4c", 0, 0.749, 0.25], ["Au", "4c", 0, 0.4175, 0.25]]}}, "values": {"formation_energy_eV_per_atom": -0.561, "energy_above_hull_meV_per_atom": 35, "cohesive_energy_eV_per_atom": 3.64, "band_gap_eV": 0.0, "states_at_fermi_level_per_eV_per_atom": 0.26, "unenhanced_sommerfeld_coefficient_mJ_per_K2_per_mol_of_atoms": 0.61, "density_g_per_cm3": 11.06, "volume_Å3_per_atom": 16.39, "magnetic_order": "none", "formation_energy_with_spin_orbit_eV_per_atom": -0.566, "band_gap_with_spin_orbit_eV": 0.0, "states_at_fermi_level_with_spin_orbit_per_eV_per_atom": 0.27, "dimensions_of_bonding": 3, "is_polar": false, "nearest_neighbours_Å": {"Mg–Pd": 2.68, "Pd–Au": 2.82}, "neighbours": {"Mg": "4 Pd (2 at 2.68 and 2 at 2.75 Å), 6 Au (4 at 2.87 and 2 at 2.95 Å) and 2 Mg at 3.15 Å [cuboctahedron]", "Pd": "4 Mg (2 at 2.68 and 2 at 2.75 Å), 4 Au (2 at 2.82 and 2 at 2.87 Å) and 4 Pd at 2.87 Å [cuboctahedron]", "Au": "4 Pd (2 at 2.82 and 2 at 2.87 Å), 2 Au at 2.87 Å and 6 Mg (4 at 2.87 and 2 at 2.95 Å) [cuboctahedron]"}, "lowest_mixture_of_other_formulas": [{"formula": "MgPdAu2", "space_group": "P4/mmm", "share_of_atoms": 0.667, "formation_energy_eV_per_atom": -0.536, "structure_is_from": "Alexandria"}, {"formula": "MgPd", "space_group": "Pm-3m", "share_of_atoms": 0.333, "formation_energy_eV_per_atom": -0.717, "structure_is_from": "the Materials Project"}], "energy_above_that_mixture_meV_per_atom": 35}, "notes_on_the_results": {"notes": ["Another structure of this formula, one from OQMD in space group Cm, lies 22 meV per atom below the crystal. That structure has a formation energy of −0.583 eV per atom and 16.3 Å³ per atom, and is listed with 6 atoms in its primitive cell. On its own mesh of k-points, that structure's gap is zero in r²SCAN.", "No lower state came from starting with parallel spins."]}, "run_times": {"relaxation_and_ground_state": ["The learned potential PET-MAD, first guess at the structure, which DFT may not use (6 atoms): 11 s on 4 vCPUs (Intel Xeon).", "r²SCAN single point, 5 runs (6 atoms): from 5 s (324 k-points, light settings) to 23 s (864 k-points) on 4 vCPUs, summing to 46 s.", "r²SCAN relaxation, 2 runs (6 atoms): 11 s (400 k-points, 4 steps) and 16 s (864 k-points, 5 steps) on 4 vCPUs (AMD EPYC 9R45).", "r²SCAN single point with band energies (6 atoms, 480 k-points, bands at 358 k-points): 13 s on 4 vCPUs (AMD EPYC 9R45).", "r²SCAN single point with density of states (6 atoms, 300 k-points, 2,400-point k-mesh for the density of states): 22 s on 4 vCPUs (AMD EPYC).", "r²SCAN+SOC single point with density of states (6 atoms, 300 k-points, 2,400-point k-mesh for the density of states): 56 s on 4 vCPUs (AMD EPYC).", "Together these used 12 vCPU-minutes."]}}